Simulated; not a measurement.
{"formula": "La6PtAg", "space_group": "I4/mmm", "property": "Bader charges", "method": {"name": "r²SCAN, with Bader's analysis of the density", "program": "our DFT code", "known_error": "In our tests on over 100 crystals, our DFT code's and VASP's mean charges of an element differed by 0.01 e in the median, and by about 0.3 e at most, in perchlorates, where our DFT code's match a calculation with all the electrons."}, "notes": ["Sites are numbered by element in the order of the structure's list, and are given only where an element's atoms differ by 0.05 e or more.", "A Bader charge is not an oxidation state: in a salt it's usually smaller, and in an alloy it also counts how the atoms share the space.", "Our own script averages the atoms' charges, and gives any maximum of the density on a bond between two like atoms of a non-metal or metalloid to those atoms.", "Electrons between the atoms, as in an electride, count as an atom's unless the density has a maximum there.", "The values leave out spin–orbit coupling.", "The remaining notes are on the crystal's structure and ground state.", "r²SCAN can give a metal moments that are too large, or that the real one lacks, and can choose the wrong order."], "structure": {"cell": {"a": 5.368, "c": 17.786}, "sites": [["La", "4e", 0, 0, 0.2518], ["La", "8g", 0, 0.5, 0.0997], ["Pt", "2a", 0, 0, 0], ["Ag", "2b", 0, 0, 0.5]], "relaxed_in": "r²SCAN", "starting_structure": "a calculated one from the Alexandria database"}, "values": {"mean_charges_e": {"La": 0.54, "Pt": -1.98, "Ag": -1.28}, "charges_of_unlike_sites_e": {"La1": -0.02, "La2": 0.83}, "mean_basin_volumes_Å3": {"La": 32.2, "Pt": 34.2, "Ag": 29.1}}, "ground_state": {"method": "r²SCAN", "program": "our DFT code", "energy_above_hull_meV_per_atom": 56, "magnetic_order": "antiferromagnetic"}, "notes_on_the_results": {"notes": ["The remaining notes are on the crystal's structure and ground state.", "The crystal's relaxation began in space group C2/m with 8 atoms in the primitive cell, and ended within 0.03 Å of the higher symmetry of space group I4/mmm."]}, "run_times": {"this_property": ["Our DFT code, r²SCAN single point with Bader charges, 2 runs (16 atoms, 192 k-points, spin-polarised): 4.0 to 14 min each on 16 vCPUs (Intel Xeon)."]}}